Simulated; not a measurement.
{"formula": "RbTb(SeO4)2", "space_group": "P-3", "property": "effective masses", "method": {"name": "r²SCAN without spin–orbit coupling or phonons, as the bare bands' conductivity masses, averaged over each edge's carriers at 300 K", "program": "Our DFT code and BoltzTraP2 26.3.1"}, "notes": ["A carrier's mass is the harmonic mean over directions.", "The distance to the next band is the least at one k-point, among the states within 0.1 eV of the edge.", "Real 4f levels, which are left out, can lie within the gap, and then take the place of a band edge.", "The remaining notes are on the crystal's structure and ground state.", "Tb is calculated as trivalent, with its 4f electrons held in the core, so their moment and levels are left out. Its PAW file is pslibrary's, regenerated with an added f projector that was set by agreement with VASP.", "Tb's filled 4f level can really lie above the anions' bands, and narrow the gap greatly.", "The gap in r²SCAN is usually too narrow, unless a real 4f level lies inside it."], "caution": "Some of these results are doubtful; see the notes after them.", "structure": {"cell": {"a": 5.425, "c": 8.448}, "sites": [["Rb", "1a", 0, 0, 0], ["Tb", "1b", 0, 0, 0.5], ["Se", "2d", "1/3", "2/3", 0.265], ["O", "2d", "1/3", "2/3", 0.0741], ["O", "6g", 0.0803, 0.3583, 0.3342]], "relaxed_in": "r²SCAN", "starting_structure": "a calculated one from the Alexandria database"}, "values": {"electron_mass_mₑ": 0.62, "electron_masses_by_direction_mₑ": {"in the ab plane": 0.59, "along c": 0.67}, "electron_density_of_states_mass_mₑ": 0.6, "effective_density_of_conduction_states_at_300_K_per_cm3": 1.2e+19, "conduction_bottom_at": "Γ", "distance_to_the_next_conduction_band_eV": 1.21, "hole_mass_mₑ": 9.4, "hole_masses_by_direction_mₑ": {"in the ab plane": 8.7, "along c": 11}, "hole_density_of_states_mass_mₑ": 16, "effective_density_of_valence_states_at_300_K_per_cm3": 1.7e+21, "valence_top_at": "Γ", "distance_to_the_next_valence_band_eV": 0.0}, "ground_state": {"method": "r²SCAN", "program": "our DFT code", "energy_above_hull_meV_per_atom": 0, "magnetic_order_without_4f_moments": "none"}, "notes_on_the_results": {"notes": ["Two bands meet at the valence top, to within 5 meV."], "on_the_method": {"known_error": "We have no test on bands as narrow as its holes', whose masses depend strongly on the functional, and whose real carriers often hop as small polarons."}}, "run_times": {"this_property": ["Our DFT code, r²SCAN single point with band energies (12 atoms, 48 k-points, bands at 52 k-points): 11 s on 4 vCPUs (Intel Xeon).", "Our DFT code, r²SCAN single point with band energies, 4 runs (12 atoms, 48 k-points): from 8 s (bands at 112 k-points) to 24 s (bands at 320 k-points) on 16 vCPUs (Intel Xeon), summing to 60 s.", "BoltzTraP2, band interpolation and Boltzmann transport (12 atoms, 6 bands, 422 irreducible k-points): 8 s on 4 vCPUs (AMD EPYC).", "Together these used 17 vCPU-minutes."]}}